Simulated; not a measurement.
{"formula": "AgPtAuF6", "space_group": "P-31c", "property": "dielectric response", "method": {"name": "r²SCAN perturbation theory, at 0 K", "program": "dft"}, "notes": ["In our tests on crystals that have gaps under 1.5 eV and no Pb or Bi, the electronic permittivity was up to 40% off.", "The indices and the reflectance, at normal incidence, hold well below the gap and above the vibrations, and the polarisability is by Clausius and Mossotti's relation. A single permittivity is a mean over directions, and the single index and the reflectance follow from the mean electronic permittivity. The principal indices are listed lowest first, and the birefringence is their spread.", "Tensors have x along a and y in the plane of a and b, and a Born tensor is that of the atom at its site's listed position, with a row for each direction of the field.", "The listed frequencies are harmonic, at Γ and transverse, with each degenerate set given once, and a negative one is imaginary. Stability away from Γ wasn't calculated.", "The values leave out spin–orbit coupling.", "The remaining notes are on the crystal's structure and ground state.", "r²SCAN puts Cu's and Ag's filled d levels too high, so such a compound's gap is typically 1 to 2 eV too narrow, and can close.", "With spin–orbit coupling a gap in r²SCAN is usually too narrow, so it needn't be nearer the real one than the gap without."], "caution": "Some of these results are doubtful; see the notes after them.", "values": {"static_permittivity": null, "electronic_permittivity": 4.51, "ionic_permittivity": null, "refractive_index": 2.12, "principal_refractive_indices": [1.998, 2.183, 2.183], "birefringence": 0.185, "reflectance_below_the_gap": 0.129, "electronic_polarisability_Å3_per_formula_unit": 17.0, "static_permittivity_tensor": null, "electronic_permittivity_tensor": [[4.76, 0, 0], [0, 4.76, 0], [0, 0, 3.99]], "born_charges_e": [{"site": "Ag", "mean": 1.44, "tensor": [[1.62, 0, 0], [0, 1.62, 0], [0, 0, 1.07]]}, {"site": "Pt", "mean": 3.01, "tensor": [[3.08, 0, 0], [0, 3.08, 0], [0, 0, 2.87]]}, {"site": "Au", "mean": 1.53, "tensor": [[1.63, 0.31, 0], [-0.31, 1.63, 0], [0, 0, 1.35]]}, {"site": "F", "mean": -1.0, "tensor": [[-0.89, -0.51, -0.25], [-0.56, -1.21, -0.62], [-0.28, -0.66, -0.88]]}], "infrared_active_frequencies_cm-1": [-27, 41, 47, 75, 85, 131, 146, 207, 219, 238, 287, 518, 530, 534], "permittivity_that_each_adds": null, "other_optical_frequencies_cm-1": [-23, 32, 34, 80, 107, 114, 175, 185, 204, 215, 226, 241, 278, 283, 290, 510, 519, 522, 525, 560], "highest_polar_longitudinal_frequency_cm-1": 570}, "structure": {"cell": {"a": 6.089, "c": 8.23}, "sites": [["Ag", "2c", "1/3", "2/3", 0.25], ["Pt", "2d", "2/3", "1/3", 0.25], ["Au", "2b", 0, 0, 0], ["F", "12i", 0.0604, 0.3932, 0.6245]], "relaxed_in": "r²SCAN", "starting_structure": "a calculated one from the Alexandria database"}, "ground_state": {"method": "r²SCAN", "program": "dft", "energy_above_hull_meV_per_atom": 93, "magnetic_order": "none"}, "notes_on_the_results": {"notes": ["The least direct gap is only 1.27 eV in r²SCAN, whose gaps are usually too narrow, so the electronic permittivity and the figures that grow with it may be too large. In our tests r²SCAN's ε∞ was 7% above measurement in GaAs, but 29% in Cu₂O, whose band edge has d states.", "The static permittivity is too unsure to count as a result. A vibration at Γ is imaginary, at 27i cm⁻¹, so in r²SCAN the crystal would distort, unless zero-point motion or heat holds it. The ions' response holds only at a minimum. Moving the atoms along the vibration at 27i cm⁻¹ would lower the space group to P31c. From the electrons and the real vibrations alone, the static permittivity would be 7.77 in the plane of a and b and 4.80 along c, with a mean of 6.78. That leaves out a polar vibration that came out imaginary or at zero, so a real crystal's value may be far higher for a field along that vibration's dipole.", "The lowest optical vibration's kinetic energy is 29% F, 28% Au, 26% Pt and 17% Ag, and the highest one's 84% F and 16% Pt.", "The structure's symmetry forbids piezoelectricity."], "on_the_method": {"known_error": "In our tests against measurements, in r²SCAN, electronic permittivities under 5, in transition metals' compounds, were typically 10% off (4 crystals)."}}, "run_times": {"this_property": ["r²SCAN DFPT Γ-point phonons, permittivity and Born charges with their ground state (18 atoms, 81 k-points, further k-points of its own for the field's response): 2.0 min on 16 vCPUs (Intel Xeon).", "r²SCAN DFPT Γ-point phonons with their ground state (18 atoms, 384 k-points): 2.2 min on 16 vCPUs (Intel Xeon).", "Together these used 67 vCPU-minutes."]}}